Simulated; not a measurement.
{"formula": "Pm2(CN2)S2", "space_group": "C2/m", "property": "Bader charges", "method": {"name": "r²SCAN, with Bader's analysis of the density", "program": "our DFT code", "known_error": "In our tests on ten compounds of lanthanides with 4f in the core, our DFT code's charge on the lanthanide was 0.03 to 0.08 e higher than VASP's, and no other element's differed by more."}, "notes": ["A Bader charge is not an oxidation state: in a salt it's usually smaller, and in an alloy it also counts how the atoms share the space.", "Our own script averages the atoms' charges, and gives any maximum of the density on a bond between two like atoms of a non-metal or metalloid to those atoms.", "The remaining notes are on the crystal's structure and ground state.", "Pm is calculated as trivalent, with its 4f electrons held in the core, so their moment and levels are left out. Its PAW file is pslibrary's, regenerated with an added f projector that was set by agreement with VASP.", "The gap in r²SCAN is usually too narrow, but the 4f levels that are left out, above all Pr's and Tb's, can really lie inside a wide gap, and make the real one narrower still."], "values": {"mean_charges_e": {"Pm": 2.06, "C": 1.78, "N": -1.65, "S": -1.3}, "mean_basin_volumes_Å3": {"Pm": 17.9, "C": 5.5, "N": 15.5, "S": 29.6}}, "structure": {"cell": {"a": 9.243, "b": 4.136, "c": 6.955, "beta": 98.53}, "sites": [["Pm", "4i", 0.3184, 0, 0.2531], ["C", "2a", 0, 0, 0], ["N", "4i", 0.1202, 0, 0.9451], ["S", "4i", 0.3724, 0, 0.661]], "relaxed_in": "r²SCAN", "starting_structure": "a calculated one from the Alexandria database"}, "ground_state": {"method": "r²SCAN", "program": "our DFT code", "energy_above_hull_meV_per_atom": 0, "magnetic_order_without_4f_moments": "none"}, "run_times": {"this_property": ["Our DFT code, r²SCAN single point with Bader charges (7 atoms, 300 k-points): 18 s on 4 vCPUs (Intel Xeon)."]}}